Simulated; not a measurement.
{"formula": "Sr3Ag2Al4", "space_group": "C2/m", "property": "optical response and colour of a metal", "method": {"name": "r²SCAN", "program": "dft", "known_error": "In our tests on 21 metals, its reflectance near 633 nm missed the measured one by 4 percentage points in the median, but by 19 to 28 in copper, TiN and AuAl₂, and in an earlier test by 38 in VN."}, "notes": ["The spectrum is that of independent particles, without local fields or spin–orbit coupling. The free electrons' damping isn't calculated, but taken as 0.1 eV. The transitions between bands are smeared by 0.1 eV, and their lifetimes, which would smooth peaks and dips, are left out.", "A reflectance is a flat surface's at normal incidence, and the colour is that of its mirror reflection in daylight. They and ε are means over polarisations. The film is free-standing and has that mean ε, and the sunlight is AM1.5G. The sphere is far smaller than the wavelength, and a value for a range is a mean over photon energy.", "r²SCAN puts the filled d bands of Ag too high, so any transitions from them begin too low, in a true metal by some tenths of an eV.", "The lowest plasmon is taken as the first energy at which ε₁ rises through zero with an ε₂ under 2, or under 5 if that zero is sharp. The strongest peak of energy loss can lie far higher. Over 8 eV ε₁ often grazes zero, so the plasmon can be many eV wide, and another zero could have counted. Its energy hasn't been tested against measurement."], "structure": {"cell": {"a": 11.833, "b": 4.399, "c": 9.96, "beta": 110.79}, "sites": [["Sr", "2a", 0, 0, 0], ["Sr", "4i", 0.4033, 0, 0.3071], ["Ag", "4i", 0.3204, 0, 0.7082], ["Al", "4i", 0.1658, 0, 0.438], ["Al", "4i", 0.271, 0, 0.9442]], "relaxed_in": "r²SCAN", "starting_structure": "a calculated one from the Alexandria database"}, "values": {"unscreened_plasma_energy_of_free_electrons_eV": 3.23, "least_unscreened_plasma_energy_over_polarisations_eV": 2.29, "polarisation_of_plasmon_and_onset": "in the direction in which the crystal conducts best", "lowest_plasmon_eV": 10.1, "interband_onset_eV": null, "reflectance_percent": {"450 nm": 52, "550 nm": 51, "633 nm": 57, "650 nm": 58}, "permittivity_at_633_nm": {"ε1": -5.9, "ε2": 12}, "interband_ε2": {"0.5 eV": 62, "0.75 eV": 46, "1 eV": 30, "1.25 eV": 25, "1.5 eV": 21, "2 eV": 12, "3 eV": 8.1, "5 eV": 3.4}, "plasmonic_quality_−ε1/ε2_at_633_nm": 0.48, "colour_CIELAB": {"L*": 78, "a*": 4, "b*": 1, "C*": 4}, "sunlight_absorbed_by_an_opaque_piece_percent": 41, "daylight_through_a_10_nm_film_percent": 37, "width_of_hyperbolic_range_eV": 0.0, "absorption_of_a_small_sphere_in_water_um2_per_um3": {"400 to 700 nm": 24, "700 to 1350 nm": 6.1}, "mean_interband_ε2_from_800_to_2500_nm": 34}, "ground_state": {"method": "r²SCAN", "program": "dft", "energy_above_hull_meV_per_atom": 52, "magnetic_order": "none"}, "notes_on_the_results": {"notes": ["The free electrons' plasma energy is 3.23 eV (4.1 along b, 3.1 at 15° from c and 2.3 at 36° from a). The plasmon is given for light polarised in the direction in which the crystal conducts best. With the transitions between bands, the lowest plasmon lies at 10.10 eV, where that polarisation's ε₁ rises through zero and ε₂, with the free electrons' part, is 0.73.", "For light polarised in the direction in which the crystal conducts best, the ε₂ of the transitions between bands is already over 1 at 0.3 eV, the lowest energy that is looked at, so no onset is given. A clear window, in which it stays under 1 just above the plasmon, is looked for only where the plasmon lies under 5 eV.", "At 633 nm, by axis, ε is −9.9 + 13i along b, −7.9 + 12i along c and 0.15 + 12i perpendicular to the bc plane. Depending on the polarisation, the reflectance runs from 45 to 66%, a contrast of 21 points.", "The absorption of a small sphere of it in water has no strong, clear peak between 0.5 and 5 eV, but rises to 122 μm² per μm³ by 5 eV. The sphere's plasmon needs ε₁ near −3.5 and a small ε₂.", "From 0.43 eV to 1.51 eV, ε₁ is negative for one polarisation and positive for another, and that is the widest of several such stretches. But to count as hyperbolic it has to be larger in size than ε₂ in both, and no such range is 0.05 eV wide. Within that stretch it comes nearest at 1.28 eV, where ε is −19 + 24i at 17° from c and 5.3 + 21i at 38° from a."]}, "run_times": {"this_property": ["r²SCAN single point with independent-particle optics (9 atoms, 240 k-points, 120-point k-mesh for the optics, 124 bands, k·p interpolation between the k-points): 2.2 min on 4 vCPUs (AMD EPYC)."]}}